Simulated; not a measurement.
{"material": "amorphous Ge₂₆Te₇₄", "family": "selector and phase-change alloys", "design": {"base": "Te", "second": "Ge", "second_percent": 26, "third": null, "third_percent": 0, "fourth": null, "fourth_percent": 0}, "nominal_atomic_percent": {"Ge": 26.0, "Te": 74.0}, "method": "One cell of this glass, which learned potentials quenched from the melt and DFT then relaxed. One cell's values scatter about the glass's. The melts were cooled under a load, which was chosen to bring six trial glasses near their measured densities. So fast a quench leaves more disorder than a real glass has, and the composition may really crystallise or unmix. VASP then calculated the cells in r²SCAN+rVV10 at one k-point, without spin. A cell counts as relaxed if no force is over 0.15 eV/Å. A learned potential proposes how the ions follow a strain or a field, and directions in which it slides are pinned. That can leave one cell's modulus a fifth too high. The moduli are Voigt's averages, an upper bound. Neighbours are counted within 0.4 Å of the sum of their covalent radii but not across four-membered rings, and their means are over the atoms. The mean bond length averages each kind of bond's median. The formation energy is from the elements' crystals and molecules, whose runs had their own cutoff and k-meshes, with no correction. The electrons' responses are plain r²SCAN's. The spectrum is of independent electrons on a finer mesh, with the empty bands raised by HSE06's shift. Tauc's line is fitted where α is 100,000 to 400,000 per cm. The index is at 1550 nm, from that spectrum alone. The index leaves out the defects' absorption, below the Tauc gap or under 0.25 eV in r²SCAN. A nearly gapless cell's index can be a fifth from the others'.", "check_against_measurements": {"summary": "Against measurements on chalcogenide films and glasses, this method's mean error, and its root-mean-square error in a change, were: density 3% low and 4% (32 cases, and 1 with no value); Young's modulus 14% low and 20% (32 cases); index 7% high and 11% (18 cases); dielectric constant κ 4% high and 24% (8 cases, and 2 with no value); Tauc gap 22% low and 29% (27 cases). Over amorphous materials of all sorts, they were 1% high and 2% for 50 bond lengths, and 1% high and 13% for 53 coordination numbers. Between like materials the Tauc gap did no better than predicting no change. There were too few cases to judge dielectric constant κ. No formation energy or thermal conductivity was compared.", "properties": {"density": {"bar": "met", "least_change_taken_as_resolved": "10%"}, "Young's modulus": {"bar": "missed, with an error in a change of 20%, against a bar of 13% and 44% for predicting no change", "least_change_taken_as_resolved": "22%"}, "refractive index": {"bar": "missed, with an error in a change of 11%, against a bar of 3.5% and 22% for predicting no change", "least_change_taken_as_resolved": "13%"}, "mean bond length": {"bar": "missed, with an error in a change of 2.7% among films, against a bar of 2% and 22% for predicting no change", "least_change_taken_as_resolved": "4%"}, "mean coordination number": {"bar": "missed, with an error in a change of 13% (15% among films), against a bar of 10% and 69% for predicting no change", "least_change_taken_as_resolved": "17%"}}, "failed": {"Tauc gap, between like materials": "an error in a change of 29%, against a bar of 9% and 24% for predicting no change"}}, "atoms_in_the_cell": {"Ge": 26, "Te": 74}, "density_g_per_cm3": 5.426, "youngs_modulus_gpa": 22.126, "mean_coordination": 2.7, "mean_bond_length_angstrom": 2.719, "formation_energy_ev_per_atom": 0.07, "refractive_index": 4.681, "tauc_gap_ev": 0.556, "bulk_modulus_gpa": 16.456, "shear_modulus_gpa": 8.671, "hse06_gap_between_levels_at_gamma_ev": 0.753, "failures": ["It gave no response to a field. The electrons didn't reach self-consistency."], "structure_from_the_learned_potential": {"cubic_cell_side_angstrom": 15.027, "positions_angstrom": {"Ge": [[12.6, 4.82, 10.934], [3.407, 0.574, 12.529], [9.94, 2.25, 4.441], [2.82, 5.475, 7.58], [8.797, 10.05, 7.094], [0.701, 3.41, 14.02], [10.801, 8.329, 1.45], [2.814, 0.165, 14.923], [10.781, 12.665, 9.536], [14.812, 1.288, 11.242], [4.256, 6.269, 2.31], [13.23, 5.899, 3.256], [8.322, 10.956, 2.836], [3.186, 1.846, 7.021], [3.158, 12.49, 14.312], [12.374, 13.85, 12.618], [2.68, 2.614, 3.016], [4.12, 13.133, 8.006], [3.002, 14.321, 4.358], [13.26, 6.292, 14.404], [14.582, 9.387, 2.069], [5.277, 7.706, 5.795], [9.415, 14.751, 1.984], [4.213, 8.098, 10.009], [5.697, 13.317, 11.732], [9.9, 12.301, 14.134]], "Te": [[4.772, 5.152, 5.819], [6.616, 4.866, 14.805], [0.427, 9.266, 10.118], [14.926, 5.815, 10.304], [11.456, 4.435, 8.602], [9.454, 3.373, 14.667], [12.938, 9.027, 15.013], [0.264, 0.064, 0.489], [12.393, 9.258, 7.719], [7.907, 12.719, 4.759], [7.975, 12.747, 10.432], [9.239, 3.078, 11.86], [10.845, 13.682, 3.883], [5.323, 11.783, 5.712], [6.05, 14.903, 7.53], [4.3, 6.682, 14.768], [13.819, 8.203, 4.284], [5.376, 11.288, 13.389], [10.84, 0.818, 0.051], [4.971, 2.018, 8.926], [12.145, 12.869, 0.28], [9.466, 4.569, 5.484], [5.972, 0.683, 12.873], [0.815, 0.785, 3.394], [14.437, 11.888, 2.884], [12.118, 2.447, 2.975], [4.57, 1.828, 4.751], [0.651, 6.064, 13.078], [3.894, 11.845, 1.752], [3.574, 5.584, 10.097], [0.098, 14.058, 12.626], [6.809, 9.028, 1.849], [9.196, 14.249, 12.477], [1.487, 7.524, 6.74], [10.265, 0.378, 6.25], [13.224, 4.022, 5.033], [6.377, 10.612, 8.321], [13.043, 2.77, 12.581], [2.032, 2.672, 11.591], [11.737, 12.088, 7.178], [4.145, 8.613, 3.605], [2.049, 5.156, 3.582], [1.212, 3.484, 7.286], [1.878, 9.03, 0.851], [10.141, 10.082, 12.781], [3.736, 9.093, 7.518], [6.451, 4.893, 2.641], [10.694, 10.032, 3.394], [0.058, 5.326, 1.475], [11.413, 6.529, 12.484], [4.593, 14.547, 1.759], [3.23, 13.631, 10.785], [10.083, 8.724, 9.11], [13.416, 6.239, 7.615], [11.652, 0.17, 10.045], [7.389, 6.038, 9.042], [14.761, 11.584, 6.432], [7.959, 12.767, 0.863], [1.829, 11.618, 4.265], [12.357, 11.439, 11.312], [6.811, 4.332, 11.314], [3.334, 2.858, 0.488], [14.075, 0.699, 8.805], [0.985, 10.953, 14.012], [7.53, 3.476, 7.182], [1.998, 14.569, 7.007], [7.827, 7.671, 6.199], [0.584, 11.852, 9.028], [9.304, 1.92, 8.692], [7.906, 1.61, 2.917], [6.734, 8.479, 10.602], [8.735, 8.433, 14.872], [2.748, 9.557, 11.601], [10.945, 5.798, 1.997]]}}, "structure_relaxed_by_dft": {"cubic_cell_side_angstrom": 15.136, "positions_angstrom": {"Ge": [[12.71, 5.087, 10.96], [3.47, 0.617, 12.518], [9.908, 2.25, 4.655], [2.895, 5.487, 7.598], [8.893, 10.144, 6.97], [0.669, 3.538, 13.8], [10.928, 8.241, 1.379], [2.947, 0.007, 14.918], [11.069, 13.03, 9.76], [14.856, 1.129, 11.426], [4.121, 6.338, 2.395], [13.276, 5.804, 3.221], [8.457, 10.958, 2.767], [3.126, 1.859, 7.011], [3.291, 12.463, 14.51], [12.746, 14.0, 12.9], [2.693, 2.591, 2.926], [3.946, 13.214, 8.044], [2.926, 14.462, 4.294], [13.427, 6.253, 14.367], [14.762, 9.231, 2.074], [5.484, 7.693, 5.761], [9.5, 14.77, 2.07], [4.313, 8.137, 10.113], [5.814, 13.4, 11.537], [10.063, 12.555, 14.236]], "Te": [[4.796, 5.146, 5.788], [6.36, 5.123, 14.792], [0.305, 9.387, 10.082], [15.036, 6.056, 10.218], [11.419, 4.664, 8.67], [8.749, 2.801, 0.082], [13.112, 8.951, 15.107], [0.381, 15.057, 0.385], [12.335, 9.412, 7.806], [8.078, 12.701, 4.75], [8.49, 12.962, 10.402], [9.396, 3.256, 12.478], [10.82, 13.691, 3.999], [5.414, 11.806, 5.778], [5.977, 14.892, 7.564], [3.838, 6.735, 14.985], [13.85, 8.125, 4.275], [5.407, 11.395, 13.311], [10.889, 0.835, 0.18], [4.951, 1.954, 8.875], [12.339, 12.996, 0.325], [9.358, 4.64, 5.535], [6.032, 0.661, 12.824], [0.791, 0.819, 3.298], [14.67, 11.803, 2.746], [12.121, 2.334, 3.195], [4.51, 1.804, 4.699], [0.703, 6.17, 12.971], [4.07, 11.867, 1.858], [3.948, 5.558, 9.988], [0.317, 13.693, 12.864], [6.947, 9.0, 1.842], [9.317, 14.531, 12.591], [1.669, 7.603, 6.86], [10.135, 0.471, 6.59], [13.288, 4.007, 5.085], [6.553, 10.825, 8.193], [13.238, 3.09, 12.667], [2.049, 2.663, 11.526], [11.465, 12.22, 7.35], [4.147, 8.646, 3.706], [1.975, 5.114, 3.618], [1.21, 3.536, 7.476], [1.998, 8.95, 0.976], [10.269, 10.318, 12.938], [4.019, 9.105, 7.587], [6.352, 5.041, 2.522], [10.854, 10.036, 3.264], [0.018, 5.138, 1.472], [11.665, 6.947, 12.456], [4.658, 14.603, 1.787], [3.224, 13.752, 10.804], [9.916, 9.025, 9.232], [13.317, 6.471, 7.572], [11.74, 0.452, 10.207], [8.185, 6.445, 10.139], [14.685, 11.574, 6.401], [8.067, 12.841, 0.827], [1.711, 11.631, 4.428], [12.491, 11.598, 11.516], [6.973, 4.26, 11.596], [3.702, 2.674, 0.556], [14.119, 0.899, 8.878], [1.005, 11.127, 14.061], [7.387, 3.541, 7.198], [1.887, 14.707, 6.99], [7.996, 7.91, 5.634], [0.455, 11.978, 8.96], [9.191, 2.074, 8.761], [7.94, 1.49, 3.01], [6.695, 8.534, 11.186], [8.816, 8.452, 14.95], [2.658, 9.603, 11.55], [11.002, 5.692, 1.91]]}}, "run_times": ["melt and quench on a learned NEP in LAMMPS, and an anneal on PET-MAD-S 1.6, 6 runs (100 atoms): 687 to 747 s each on 4 vCPUs (Intel Xeon).", "r²SCAN+rVV10 relaxation in VASP, 6 runs (100 atoms): 856 to 2,336 s each on 16 vCPUs (AMD EPYC).", "r²SCAN response to a field in VASP, with no result, 2 runs: 4,970 to 10,559 s each on 16 vCPUs (AMD EPYC, Intel Xeon).", "r²SCAN+rVV10 elastic constants in VASP, 6 runs (100 atoms): 956 to 3,250 s each on 16 vCPUs (AMD EPYC, Intel Xeon).", "HSE06 levels in VASP, 4 runs (100 atoms): 178 to 322 s each on 16 vCPUs (AMD EPYC, Intel Xeon).", "r²SCAN optical spectrum in VASP, 4 runs (100 atoms): 440 to 821 s each on 16 vCPUs (AMD EPYC, Intel Xeon).", "r²SCAN response to a field in VASP, 2 runs (100 atoms): 4,658 to 4,805 s each on 16 vCPUs (AMD EPYC).", "r²SCAN+rVV10 force constants in VASP, 2 runs (100 atoms): 601 to 838 s each on 16 vCPUs (AMD EPYC, Intel Xeon)."]}